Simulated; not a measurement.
{"fragment": "cyclo[CCHCH(O)CH2CH2CH]", "formula": "C6H7O", "face": "W(110)", "about": "Part of a network of reactions for the thermal atomic layer deposition of W on itself. The slab was cut from the crystal at rev-vdW-DF2's lattice (a = 3.172 Å), and is 6.7 Å thick, with its lowest 50% of atoms held. In rev-vdW-DF2's tests of this slab with Cl, CO and an adatom, a finer k-mesh than the energies' moved an energy of adsorption by up to 0.04 eV (2.1%), a wider cell (where the site was the same) by 0.010 eV (0.5%), and more held layers by 0.02 eV (0.8%), where the percentages are of those energies' mean size.", "method": "Plane-wave PAW DFT. rev-vdW-DF2 made the structures and vibrations, from starts that learned potentials proposed, and r²SCAN+rVV10, optB88-vdW and RPBE are single points on those structures. optB88-vdW is close kin to rev-vdW-DF2, so their agreement shows little, and RPBE has no dispersion, so it binds large fragments too weakly. A star marks what is adsorbed. Each fragment is alone in its cell on a clean face, where a film that grows is crowded and rough. Energies are electronic, with no zero-point energy unless they say so. The slab is W64, with its lowest 32 atoms held, in a cell of 1.14 nm² by 25 Å, with a dipole correction. Its k-mesh is 3×3 for structures and 3×3 for energies, which are extrapolated from a Gaussian smearing of 0.2 eV. Each energy had a search for lower electronic states. rev-vdW-DF2's also tested for a magnet, and the other methods have spin only where it found one. Free molecules and solids were relaxed in rev-vdW-DF2 too, in cells and meshes of their own, and each method has one cutoff for them and the slab. Atoms count as bonded within 1.22 times the sum of their covalent radii plus 0.1 Å, and hollows of different stacking aren't told apart. Wavenumbers are with the slab held still, so by the reduced mass the stretch of a bond to one of its atoms is too low, by up to about half where that atom is much the lighter.", "search": "The learned potential PET-MAD relaxed 112 starts, which were made by docking it at random sites. It then tried 96 changes to the lowest. Another learned potential relaxed 144 more starts. DFT relaxed 4 of the proposed structures.", "known_errors": ["Against 9 binding energies of H, O and small molecules on Ru, Rh and Ir, derived from measurements, the mean absolute error was 0.33 eV (29% of the mean size) in rev-vdW-DF2, 0.49 (43%) in r²SCAN+rVV10, 0.33 (29%) in optB88-vdW and 0.29 (25%) in RPBE. In rev-vdW-DF2, all of them were too strong. RPBE's error is mostly that of NH₃ and two alkanes, which it binds too weakly or not at all. In rev-vdW-DF2, 7 differences between them of over 0.2 eV (0.61 on average) were 25% off, and 100% had the right sign. So rev-vdW-DF2 missed our pass mark (0.2 eV and 25%, with differences under 50% off and 85% right in sign). Trends between faces are barely tested. No measured case had a halogen, a precursor or a large ligand, or was on Mo or a compound.", "A random 75 early fragments were searched again, about three times as hard and from another seed. In rev-vdW-DF2 that found a state over 0.1 eV lower (3% of a mean formation energy) in 6 of them, by at most 0.8 eV. The larger ones among them had had about 50 to 65 starts on PET-MAD, where later ones have 112."], "first_starts_that_became_something_else_on_PET-MAD": {"cyclo[C(O)CH2CH2CHCCH]* + H*": 12, "cyclo[CCCH2CH2CH(O)CH]* + H*": 6, "[C]1[CH][CH2][CH2][CH]2[O][CH]12*": 4, "CHCCHCH2CH2CHO*": 4, "others": 3}, "formation_energy_eV": {"reaction": "H2O(g) + 6 CH4(g) → cyclo[CCHCH(O)CH2CH2CH]* + 9.5 H2(g)", "rev-vdW-DF2": 3.51, "r²SCAN+rVV10": 3.95, "optB88-vdW": 3.59, "RPBE": 6.08, "range": "2.57 eV, 60% of their mean size (0.44 eV without RPBE)", "signs": "agree"}, "in_rev-vdW-DF2": {"bonded": "O to 2 W; C to 1 W; C to 3 W; C to 2 W; H to 1 W", "bonds_to_the_slab_Å": {"O1–W(s)": [2.07, 2.17], "C4–W(s)": [2.21], "C6–W(s)": [2.15, 2.3, 2.44], "C7–W(s)": [2.21, 2.42], "H8–W(s)": [1.97]}, "own_bonds_Å": {"O1–C2": 1.47, "C2–C4": 1.51, "C4–C6": 1.48, "C6–C7": 1.5, "C7–H8": 1.17, "C7–C9": 1.54, "C2–C12": 1.53, "C9–C12": 1.54}, "bader_charge_e": -1.75, "bader_charges_e": {"O1": -1.09, "C2": 0.43, "C4": -0.24, "C6": -0.62, "C7": -0.35, "C9": 0.05, "C12": 0.05}, "work_function_eV": {"clean": 5.02, "with_it": 4.27}, "d_band_centre_of_the_bonded_atoms_when_clean_eV": 0.0, "largest_move_of_a_slab_atom_Å": 0.14, "wavenumbers_cm-1": "109 133 160 191 256 311 320 399 434 458 535 608 622 752 768 773 804 858 880 914 937 993 1028 1056 1116 1162 1188 1223 1241 1280 1291 1314 1402 1421 1436 2239 2924 2946 2952 2960 2990 3008", "poses_and_their_eV_above_it_on_the_structures_mesh": [["O to 2 W; C to 1 W; C to 3 W; C to 2 W; H to 1 W", 0.0], ["O to 2 W; C to 1 W; C to 3 W; C to 2 W; H to 1 W", 0.22], ["O to 1 W; C to 1 W; C to 3 W; C to 2 W; H to 1 W", 0.33], ["O to 2 W; C to 2 W (×2); C to 3 W; H to 1 W", 0.35]], "structure_Å": "O1 0.00 0.00 1.68; C2 -0.15 -0.97 2.77; H3 0.85 -1.18 3.17; C4 -0.80 -2.21 2.21; H5 -0.76 -3.10 2.86; C6 -2.10 -1.89 1.57; C7 -2.74 -0.57 1.87; H8 -3.90 -0.68 1.90; C9 -2.40 0.12 3.21; H10 -2.42 1.21 3.04; H11 -3.21 -0.09 3.93; C12 -1.05 -0.31 3.81; H13 -0.53 0.56 4.25; H14 -1.20 -1.04 4.62; W(s) -1.50 -0.03 0.12; W(s) 1.30 -0.12 0.07; W(s) -0.56 -2.73 0.08; W(s) -3.33 -2.76 0.03; W(s) -4.25 -0.05 0.06"}, "run_times": ["a search for a fragment's poses with the learned potential PET-MAD (78 atoms): 422 s on 16 vCPUs (AMD EPYC).", "relaxations with a learned potential, and not DFT (78 atoms): 21 s on one shared H100.", "rev-vdW-DF2 relaxation of a slab, 5 runs (64 to 78 atoms): 78 to 522 s each on 16 vCPUs (AMD EPYC, Intel Xeon).", "rev-vdW-DF2 single point on a slab, with a search for lower electronic states, 3 runs (64 to 78 atoms): 122 to 485 s each on 16 vCPUs (AMD EPYC, Intel Xeon).", "r²SCAN+rVV10 single point on a slab, with a search for lower electronic states, 2 runs (64 to 78 atoms): 151 to 161 s each on 16 vCPUs (AMD EPYC).", "optB88-vdW single point on a slab, with a search for lower electronic states, 2 runs (64 to 78 atoms): 45 to 96 s each on 16 vCPUs (AMD EPYC).", "RPBE single point on a slab, with a search for lower electronic states, 2 runs (64 to 78 atoms): 29 to 64 s each on 16 vCPUs (AMD EPYC, Intel Xeon).", "rev-vdW-DF2 force constants of an adsorbate by finite differences in the DFT code, 3 runs (78 atoms): 589 to 1,538 s each on 16 vCPUs (AMD EPYC, Intel Xeon)."]}